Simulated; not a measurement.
{"formula": "Cu2AgZn2Ga2", "space_group": "C2/m", "property": "relaxed structure and formation energy", "method": {"name": "r²SCAN", "program": "dft", "known_error": "On alloys and other crystals with few anions or none in our tests, it missed measured formation enthalpies by 0.05 eV per atom and volumes by 1.5% on average. Its competing phases and elements may have used any of our builds. Put on one zero, their energies agreed within 0.13 meV per atom in nine of ten, but about one magnetic run in fifty ended in another state."}, "notes": ["A learned potential took the relaxation's first steps, and DFT finished it. No distortion of lower symmetry was looked for, except any that an order of spins or orbitals brings, so the crystal may be unstable against one.", "The hull is built from a list of measured and predicted phases of these elements, in the same method. Most of those were relaxed by a learned potential and then loosely by DFT, which in a few left the potential's cell as it was.", "In our tests the cohesive energies of 22 transition metals missed by 0.4 eV per atom on average, and a compound carries its elements' errors in proportion.", "The states at the Fermi level are averaged over about 0.1 eV.", "The formation energy is relative to fcc Cu, fcc Ag, hcp Zn and α-Ga.", "Our list of phases has no other structure of this formula, so none was compared."], "caution": "Some of these results are doubtful; see the notes after them.", "values": {"formation_energy_eV_per_atom": 0.006, "energy_above_hull_meV_per_atom": 106, "cohesive_energy_eV_per_atom": 2.75, "band_gap_eV": 0.0, "states_at_fermi_level_per_eV_per_atom": 0.25, "unenhanced_sommerfeld_coefficient_mJ_per_K2_per_mol_of_atoms": 0.6, "density_g_per_cm3": 8.33, "volume_Å3_per_atom": 14.39, "magnetic_order": "none", "dimensions_of_bonding": 3, "is_polar": false, "nearest_neighbours_Å": {"Cu–Zn": 2.53, "Cu–Ga": 2.56, "Ag–Ga": 2.71}, "neighbours": {"Cu": "5 Zn (2 at 2.53, 2 at 2.57 and 1 at 2.69 Å), 3 Ga (2 at 2.56 and 1 at 2.97 Å) and 3 Cu (2 at 2.56 and 1 at 2.85 Å)", "Ag": "6 Ga (2 at 2.71 and 4 at 2.81 Å), 4 Zn at 2.82 Å, 2 Cu at 3.27 Å and 2 Ag at 3.28 Å", "Zn": "5 Cu (2 at 2.53, 2 at 2.57 and 1 at 2.69 Å), 1 Zn at 2.68 Å, 3 Ga at 2.72 Å and 2 Ag at 2.82 Å", "Ga": "3 Cu (2 at 2.56 and 1 at 2.97 Å), 3 Ag (1 at 2.71 and 2 at 2.81 Å), 3 Zn at 2.72 Å and 2 Ga at 2.90 Å"}, "lowest_mixture_of_other_formulas": [{"formula": "Cu2ZnGa2", "space_group": "P-3m1", "share_of_atoms": 0.691, "formation_energy_eV_per_atom": -0.12, "structure_is_by_analogy": true}, {"formula": "Ag6Zn7", "space_group": "R-3m", "share_of_atoms": 0.229, "formation_energy_eV_per_atom": -0.052, "structure_is_from": "Alexandria"}, {"formula": "Ag4ZnGa", "space_group": "Pnma", "share_of_atoms": 0.056, "formation_energy_eV_per_atom": -0.036, "structure_is_from": "Alexandria"}, {"formula": "Cu5Zn8", "space_group": "I-43m", "share_of_atoms": 0.024, "formation_energy_eV_per_atom": -0.126, "structure_is_from": "the Materials Project"}], "energy_above_that_mixture_meV_per_atom": 106}, "structure": {"cell": {"a": 8.804, "b": 3.284, "c": 6.967, "beta": 91.05}, "sites": [["Cu", "4i", 0.1514, 0, 0.4318], ["Ag", "2a", 0, 0, 0], ["Zn", "4i", 0.4427, 0, 0.3201], ["Ga", "4i", 0.2751, 0, 0.8319]], "relaxed_in": "r²SCAN", "before_relaxation": {"source": "a calculated one from the Alexandria database", "space_group": "C2/m", "cell": {"a": 8.697, "b": 3.902, "c": 6.218, "beta": 94.94}, "sites": [["Cu", "4i", 0.1419, 0, 0.4333], ["Ag", "2a", 0, 0, 0], ["Zn", "4i", 0.4251, 0, 0.3089], ["Ga", "4i", 0.2853, 0, 0.8284]]}}, "notes_on_the_results": {"notes": ["The crystal's relaxation moved far from the starting structure.", "No lower state came from starting with parallel spins."]}, "run_times": {"relaxation_and_ground_state": ["The learned potential PET-MAD, first guess at the structure, which DFT may not use (7 atoms): 13 s on 4 vCPUs (Intel Xeon).", "r²SCAN single point, 5 runs (7 atoms): from 13 s (98 k-points, spin-polarised) to 56 s (864 k-points) on 4 vCPUs (Intel Xeon), summing to 2.3 min.", "r²SCAN relaxation, 2 runs (7 atoms): 29 s (864 k-points, 14 steps) and 33 s (400 k-points, 8 steps) on 16 vCPUs.", "r²SCAN single point with band energies (7 atoms, 432 k-points, bands at 556 k-points): 8 s on 16 vCPUs (AMD EPYC).", "Together these used 29 vCPU-minutes."]}}